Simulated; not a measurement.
{"series": "Co through openings in monolayer 1T-HfSe₂", "what_changes": "the opening", "about": "These values are gathered from the members' own records, and the series may have further members that aren't given here. A pair of members is compared in the methods that have both. The methods disagree on it if two put it in opposite orders, each by more than any stated margin, and it's otherwise too close to tell if one is within that margin. Signs are counted likewise. A percentage is null where the mean size is within the margin. Agreement between methods doesn't show that they're right.", "quantities": [{"quantity": "the barrier for one neutral atom to pass through, from where it lands on the upper face (0 where it falls into the opening; a low one can hide a deep trap, as it leaves out the energy to get away), in eV", "methods_and_checks": ["Plane-wave PAW DFT in our DFT code, on a neutral, free-standing sheet. r²SCAN+rVV10 (in TaS₂ and NbS₂, rev-vdW-DF2) relaxed the minima and paths, which the learned potential PET-MAD-S 1.6 proposed, and the other functionals are single points at its structures. The barriers are unchecked, as we found no measured one for a metal's passage through a known opening. Against related measurements, mostly on supported sheets or bulk crystals, r²SCAN+rVV10 missed two of our marks. Taking a top under the free atom's energy plus 0.3 eV as passable, it gave 4 of 5 reported outcomes (3 of them inferred with DFT's help), but not the only one that was blocked, Au at bilayer silica. For K on graphene it gave a binding 46% (0.46 eV) stronger, and a height just over 7% lower, than those on graphite, against marks of 25% and 7%. It met our marks on 6 bond lengths in graphene's holes (1.2% off on average; 4 are EXAFS fits of N-doped carbon powders) and on adatoms' sites and magnetism (5 of 6 right, but not Co's site). The search can miss a lower path or minimum. A second one, with other random starts and twice the effort, moved 5 of 58 random cases' barriers by over 0.1 eV: one down by 0.4 eV (53%), and four up by 8 to 14%. Another learned potential led DFT to a barrier over 0.1 eV lower in 2 of 27 (by 4 to 5%), and to such a deeper minimum in 1 of 28 (by 7% of its binding). Cells about twice as large moved 10 barriers by 0.05 eV on average (1.5% of their mean, but 45% of the smallest), and their binding energies by up to 7%, though the cases that depend most on the k-mesh weren't among them. In 4 cases VASP, on the same structures, differed by up to 0.02 eV in the barrier (at most 8%) and up to 0.13 eV in the binding energy (29% of that one)."], "members": [{"member": "no defect", "note": "In r²SCAN+rVV10 the cell's moment is 3 μB at the upper landing and 1 at the top, so the barrier assumes that the spin changes freely on the way.", "HSE06+rVV10": 2.01, "rev-vdW-DF2": 1.25, "RPBE": 1.43}, {"member": "one Se vacancy in the upper face", "r²SCAN+rVV10": 0.78, "HSE06+rVV10": 1.0, "rev-vdW-DF2": 0.43, "RPBE": 0.72}, {"member": "two Se vacancies, one in each face and as close as they can be", "note": "In r²SCAN+rVV10 the opening holds the atom 1.6 eV more tightly than the perfect sheet does, so getting away costs more than passing. The finer k-mesh moved r²SCAN+rVV10's binding energy from 4.55 to 4.85 eV, so it probably depends on the cell's size too. On that mesh the guest leaves a band partly filled, which at this coverage costs an energy that a lone atom wouldn't pay. ", "r²SCAN+rVV10": 1.33, "HSE06+rVV10": 1.06, "rev-vdW-DF2": 1.29, "RPBE": 1.35}]}, {"quantity": "the atom's binding energy in the deepest minimum that was found at the opening with the sheet's atoms in their places, from the free atom (positive where it binds), in eV", "methods_and_checks": ["Plane-wave PAW DFT in our DFT code, on a neutral, free-standing sheet. r²SCAN+rVV10 (in TaS₂ and NbS₂, rev-vdW-DF2) relaxed the minima and paths, which the learned potential PET-MAD-S 1.6 proposed, and the other functionals are single points at its structures. The barriers are unchecked, as we found no measured one for a metal's passage through a known opening. Against related measurements, mostly on supported sheets or bulk crystals, r²SCAN+rVV10 missed two of our marks. Taking a top under the free atom's energy plus 0.3 eV as passable, it gave 4 of 5 reported outcomes (3 of them inferred with DFT's help), but not the only one that was blocked, Au at bilayer silica. For K on graphene it gave a binding 46% (0.46 eV) stronger, and a height just over 7% lower, than those on graphite, against marks of 25% and 7%. It met our marks on 6 bond lengths in graphene's holes (1.2% off on average; 4 are EXAFS fits of N-doped carbon powders) and on adatoms' sites and magnetism (5 of 6 right, but not Co's site). The search can miss a lower path or minimum. A second one, with other random starts and twice the effort, moved 5 of 58 random cases' barriers by over 0.1 eV: one down by 0.4 eV (53%), and four up by 8 to 14%. Another learned potential led DFT to a barrier over 0.1 eV lower in 2 of 27 (by 4 to 5%), and to such a deeper minimum in 1 of 28 (by 7% of its binding). Cells about twice as large moved 10 barriers by 0.05 eV on average (1.5% of their mean, but 45% of the smallest), and their binding energies by up to 7%, though the cases that depend most on the k-mesh weren't among them. In 4 cases VASP, on the same structures, differed by up to 0.02 eV in the barrier (at most 8%) and up to 0.13 eV in the binding energy (29% of that one)."], "members": [{"member": "no defect", "r²SCAN+rVV10": 3.58, "HSE06+rVV10": 2.62, "rev-vdW-DF2": 4.0, "RPBE": 3.13}, {"member": "one Se vacancy in the upper face", "r²SCAN+rVV10": 4.19, "HSE06+rVV10": 3.05, "rev-vdW-DF2": 4.65, "RPBE": 3.8}, {"member": "two Se vacancies, one in each face and as close as they can be", "note": "The finer k-mesh moved r²SCAN+rVV10's binding energy from 4.55 to 4.85 eV, so it probably depends on the cell's size too. On that mesh the guest leaves a band partly filled, which at this coverage costs an energy that a lone atom wouldn't pay. ", "r²SCAN+rVV10": 4.85, "HSE06+rVV10": 3.61, "rev-vdW-DF2": 5.25, "RPBE": 4.38}], "agreement": {"margin": 0.1, "all methods": {"on_each_member's_sign": {"agree": 3, "disagree": 0}, "on_each_pair's_order": {"agree": 3, "disagree": 0}}, "HSE06+rVV10 against r²SCAN+rVV10": {"on_each_member's_sign": {"agree": 3, "disagree": 0}, "on_each_pair's_order": {"agree": 3, "disagree": 0}, "mean_difference": -1.11, "mean_absolute_difference_as_percent_of_the_mean_size": 26.5, "mean_absolute_difference_in_changes_between_members_as_percent_of_their_mean_size": 22.0}, "rev-vdW-DF2 against r²SCAN+rVV10": {"on_each_member's_sign": {"agree": 3, "disagree": 0}, "on_each_pair's_order": {"agree": 3, "disagree": 0}, "mean_difference": 0.427, "mean_absolute_difference_as_percent_of_the_mean_size": 10.1, "mean_absolute_difference_in_changes_between_members_as_percent_of_their_mean_size": 4.7}, "RPBE against r²SCAN+rVV10": {"on_each_member's_sign": {"agree": 3, "disagree": 0}, "on_each_pair's_order": {"agree": 3, "disagree": 0}, "mean_difference": -0.437, "mean_absolute_difference_as_percent_of_the_mean_size": 10.4, "mean_absolute_difference_in_changes_between_members_as_percent_of_their_mean_size": 6.3}}}]}